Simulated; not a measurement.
{"formula": "Rb5ErHfMo6O24", "space_group": "R-3c", "property": "relaxed structure and formation energy", "method": {"name": "r²SCAN", "program": "our DFT code", "known_error": "On compounds of trivalent lanthanides with 4f in the core in our tests, it missed measured volumes by 1.5% and five formation enthalpies by 0.1 eV per atom on average. Its competing phases and elements may have used any of our builds. Put on one zero, their energies agreed within 0.13 meV per atom in nine of ten, but about one magnetic run in fifty ended in another state."}, "notes": ["A learned potential took the relaxation's first steps, and DFT finished it. No distortion of lower symmetry was looked for, except any that an order of spins or orbitals brings, so the crystal may be unstable against one.", "The hull is built from a list of measured and predicted phases of these elements, in the same method. Most of those were relaxed by a learned potential and then loosely by DFT, which in a few left the potential's cell as it was.", "A label such as Rb1 counts that element's sites, in the structure's order.", "Our list of phases has no other structure of this formula, so none was compared.", "Er is calculated as trivalent, with its 4f electrons held in the core, so their moment and levels are left out. Its PAW file is pslibrary's, regenerated with an added f projector that was set by agreement with VASP.", "Holding 4f in the core leaves false steps in formation energy from one lanthanide to the next. In our tests against measurement, and relative to La₂O₃, the sesquioxides in plain r²SCAN are bound too weakly by 0.4 eV for each Pr, 0.25 for Nd and 0.1 for Sm, and too strongly by up to 0.1 for Tb to Er and 0.2 for Tm. Gd's and Lu's, with 4f in the valence, are 0.15 and 0.2 too weak on that scale. The steps are smaller in alloys. The energy above the hull mostly cancels these steps. A frozen 4f shell overstates the lanthanides' contraction. In our r²SCAN tests against measured cells, insulators' volumes were typically 2% too large with Pr or Nd and 1 to 2% too small with Dy to Tm, against 0.5% too large with Y, La or Lu.", "The gap in r²SCAN is usually too narrow, but the 4f levels that are left out, above all Pr's and Tb's, can really lie inside a wide gap, and make the real one narrower still."], "structure": {"cell": {"a": 10.775, "c": 38.744}, "sites": [["Rb", "12c", 0, 0, 0.1467], ["Rb", "18e", 0.3894, 0, 0.25], ["Er", "6b", 0, 0, 0], ["Hf", "6a", 0, 0, 0.25], ["Mo", "36f", 0.0202, 0.3926, 0.367], ["O", "36f", 0.0017, 0.2727, 0.8427], ["O", "36f", 0.0231, 0.2509, 0.3877], ["O", "36f", 0.0366, 0.1779, 0.4647], ["O", "36f", 0.0793, 0.1806, 0.719]], "relaxed_in": "r²SCAN", "before_relaxation": {"source": "a calculated one from the Materials Project", "space_group": "R-3c", "cell": {"a": 10.965, "c": 39.712}, "sites": [["Rb", "12c", 0, 0, 0.1467], ["Rb", "18e", 0.3897, 0, 0.25], ["Er", "6b", 0, 0, 0], ["Hf", "6a", 0, 0, 0.25], ["Mo", "36f", 0.0206, 0.3943, 0.3668], ["O", "36f", 0.0011, 0.2693, 0.8425], ["O", "36f", 0.018, 0.2487, 0.3867], ["O", "36f", 0.0412, 0.1793, 0.4655], ["O", "36f", 0.0759, 0.1784, 0.7196]]}}, "values": {"formation_energy_eV_per_atom": -2.506, "energy_above_hull_meV_per_atom": 0, "band_gap_eV": 4.27, "gap_is_direct": true, "least_direct_gap_eV": 4.27, "density_g_per_cm3": 4.43, "volume_Å3_per_atom": 17.55, "magnetic_order_without_4f_moments": "none", "dimensions_of_bonding": 3, "is_polar": false, "nearest_neighbours_Å": {"Mo–O": 1.73, "Hf–O": 2.07, "Er–O": 2.22, "Rb–O": 2.91}, "neighbours": {"Rb1": "9 O (3 at 2.91, 3 at 2.96 and 3 at 3.27 Å)", "Rb2": "12 O at 2.94 to 3.49 Å", "Er": "6 O at 2.22 Å [ErO₆ octahedron, angles 86 to 94°]", "Hf": "6 O at 2.07 Å [HfO₆ octahedron, angles 86 to 95°]", "Mo": "4 O at 1.73 to 1.84 Å [MoO₄ tetrahedron]", "O1": "1 Mo at 1.73 Å and 2 Rb at 2.94 and 2.96 Å", "O2": "1 Mo at 1.74 Å and 3 Rb (1 at 2.91, 1 at 3.06 and 1 at 3.40 Å)", "O3": "1 Mo at 1.78 Å, 1 Er at 2.22 Å and 2 Rb at 3.38 and 3.49 Å", "O4": "1 Mo at 1.84 Å, 1 Hf at 2.07 Å (Mo–O–Hf 144°) and 2 Rb at 3.19 and 3.27 Å"}, "shortest_distances_of_other_pairs_Å": {"Hf–Mo": 3.72, "Er–Mo": 3.77, "Rb–Mo": 3.8, "Mo–Mo": 3.92}, "lowest_mixture_of_other_formulas": [{"formula": "Rb2Mo2O7", "space_group": "P-1", "share_of_atoms": 0.595, "formation_energy_eV_per_atom": -2.245, "structure_is_by_analogy": true}, {"formula": "RbErMo2O8", "space_group": "Pbcn", "share_of_atoms": 0.324, "formation_energy_eV_per_atom": -2.654, "structure_is_from": "the Materials Project"}, {"formula": "HfO2", "space_group": "P2_1/c", "share_of_atoms": 0.081, "formation_energy_eV_per_atom": -3.802, "structure_is_from": "the Materials Project"}], "energy_above_that_mixture_meV_per_atom": -2}, "notes_on_the_results": {"notes": ["Through its 6 O, Er shares corners with 6 Mo. Through its 6 O, Hf shares corners with 6 Mo. Through its 4 O, Mo shares corners with 1 Er and 1 Hf. That count leaves out Rb.", "The formation energy is relative to bcc Rb, hcp Er (taken without spin, though weak 5d moments would lower that metal by about 20 meV per atom in r²SCAN with 4f frozen), hcp Hf, bcc Mo and O₂ molecules.", "The Rb₂Mo₂O₇ in the mixture lies 6 meV per atom below a measured form, which is in space group Ama2 (COD 2015445).", "The relaxed crystal is itself among the listed phases, one from the Materials Project, and the Materials Project or the COD lists a sample in its space group.", "No moments survive from a start with parallel spins.", "The band gap is direct, at the zone-boundary point k = (0, 0.5, 1). Here k is in the reciprocal axes of the conventional cell.", "A further run with spin–orbit coupling didn't finish."]}, "run_times": {"relaxation_and_ground_state": ["The learned potential PET-OMat, first guess at the structure, which DFT may not use (74 atoms): 20 s on 4 vCPUs (AMD EPYC).", "Our DFT code, r²SCAN single point, 2 runs (74 atoms): 22 s (36 k-points) and 27 s (16 k-points, spin-polarised) on 16 vCPUs (AMD EPYC).", "Our DFT code, r²SCAN relaxation (74 atoms, 16 k-points, 7 steps): 33 s on 16 vCPUs (AMD EPYC).", "Our DFT code, r²SCAN single point with band energies, 4 runs (74 atoms, 16 k-points): from 30 s (bands at 15 k-points) to 44 s (bands at 23 k-points) on 16 vCPUs (AMD EPYC), summing to 2.4 min."]}}